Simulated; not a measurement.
{"formula": "Ba2(BO3)Br", "space_group": "P-3m1", "property": "shifts of the vibrations at Γ with pressure", "method": {"name": "harmonic modes at Γ, from force constants by perturbation theory in r²SCAN, in cells with 2% less and more volume, with the shape and atoms relaxed", "program": "The DFT code, with our own scripts for the modes and their slopes", "known_error": "In our tests on 14 insulators without moments, half of 62 measured slopes, all under 10 cm⁻¹ per GPa, were met within 0.4, and nine in ten within 1.1."}, "notes": ["A Grüneisen parameter is −d ln ν/d ln V, and a slope is that times the frequency over the bulk modulus, both at zero pressure and 0 K.", "In our tests, two codes' Grüneisen parameters differed by up to 0.15 for lines above 170 cm⁻¹, and mostly by up to 0.4 for those from 90 to 150, and none under 90 was compared. For a line near 90 cm⁻¹ that pressure softens fast, they were −5.9 and −4.4.", "Polar modes are taken at their transverse frequencies.", "The remaining notes are on the crystal's structure and ground state.", "The gap in r²SCAN is typically 20 to 30% too narrow, by our tests."], "structure": {"cell": {"a": 5.527, "c": 11.089}, "sites": [["Ba", "2d", "1/3", "2/3", 0.0733], ["Ba", "2d", "1/3", "2/3", 0.7019], ["B", "2c", 0, 0, 0.1322], ["O", "6i", 0.1449, 0.8551, 0.8681], ["Br", "2d", "1/3", "2/3", 0.3874]], "relaxed_in": "r²SCAN", "starting_structure": "a calculated one from the Open Quantum Materials Database"}, "values": {"highest_mode_slope_cm-1_per_GPa": 8.8, "highest_mode_gruneisen_parameter": 0.33, "least_gruneisen_parameter_of_modes_from_50_cm-1": -0.04, "modes": [{"frequency_cm-1": 50, "symmetry": "Eg", "allowed_in": "Raman", "gruneisen_parameter": 0.8, "slope_cm-1_per_GPa": 0.9, "kinetic_energy_and_motion": "Ba 60%, Br 32%"}, {"frequency_cm-1": 73, "symmetry": "Eu", "allowed_in": "infrared", "gruneisen_parameter": 0.7, "slope_cm-1_per_GPa": 1.1, "kinetic_energy_and_motion": "Ba 53%, Br 43%"}, {"frequency_cm-1": 89, "symmetry": "A1g", "allowed_in": "Raman", "gruneisen_parameter": 3.3, "slope_cm-1_per_GPa": 6.5, "kinetic_energy_and_motion": "Ba 50%, Br 49%"}, {"frequency_cm-1": 90, "symmetry": "A2u", "allowed_in": "infrared", "gruneisen_parameter": 4.9, "slope_cm-1_per_GPa": 9.7, "kinetic_energy_and_motion": "Br 76%, Ba 24%"}, {"frequency_cm-1": 100, "symmetry": "Eg", "allowed_in": "Raman", "gruneisen_parameter": 2.0, "slope_cm-1_per_GPa": 4.4, "kinetic_energy_and_motion": "Br 53%, Ba 34%"}, {"frequency_cm-1": 105, "symmetry": "A1g", "allowed_in": "Raman", "gruneisen_parameter": 3.3, "slope_cm-1_per_GPa": 7.7, "kinetic_energy_and_motion": "Ba 69%, Br 30%"}, {"frequency_cm-1": 108, "symmetry": "Eu", "allowed_in": "infrared", "gruneisen_parameter": 1.8, "slope_cm-1_per_GPa": 4.3, "kinetic_energy_and_motion": "Ba 61%, Br 37%"}, {"frequency_cm-1": 112, "symmetry": "A1g", "allowed_in": "Raman", "gruneisen_parameter": 0.9, "slope_cm-1_per_GPa": 2.3, "kinetic_energy_and_motion": "Ba 69%, Br 20%"}, {"frequency_cm-1": 118, "symmetry": "Eg", "allowed_in": "Raman", "gruneisen_parameter": 1.4, "slope_cm-1_per_GPa": 3.6, "kinetic_energy_and_motion": "Ba 79%"}, {"frequency_cm-1": 142, "symmetry": "A2u", "allowed_in": "infrared", "gruneisen_parameter": 1.5, "slope_cm-1_per_GPa": 4.7, "kinetic_energy_and_motion": "Ba 97%"}, {"frequency_cm-1": 150, "symmetry": "Eg", "allowed_in": "Raman", "gruneisen_parameter": 1.5, "slope_cm-1_per_GPa": 4.9, "kinetic_energy_and_motion": "O 69%, Ba 23%"}, {"frequency_cm-1": 160, "symmetry": "Eu", "allowed_in": "infrared", "gruneisen_parameter": 1.7, "slope_cm-1_per_GPa": 5.9, "kinetic_energy_and_motion": "O 73%, Ba 17%; shifts BO₃ groups"}, {"frequency_cm-1": 160, "symmetry": "A2g", "allowed_in": "neither Raman nor infrared", "gruneisen_parameter": 1.7, "slope_cm-1_per_GPa": 6.0, "kinetic_energy_and_motion": "O 100%; turns BO₃ groups"}, {"frequency_cm-1": 170, "symmetry": "A1u", "allowed_in": "neither Raman nor infrared", "gruneisen_parameter": 1.43, "slope_cm-1_per_GPa": 5.4, "kinetic_energy_and_motion": "O 100%; turns BO₃ groups"}, {"frequency_cm-1": 225, "symmetry": "Eg", "allowed_in": "Raman", "gruneisen_parameter": 1.07, "slope_cm-1_per_GPa": 5.3, "kinetic_energy_and_motion": "O 91%; turns BO₃ groups"}, {"frequency_cm-1": 231, "symmetry": "A2u", "allowed_in": "infrared", "gruneisen_parameter": 0.95, "slope_cm-1_per_GPa": 4.8, "kinetic_energy_and_motion": "O 66%, B 19%; shifts BO₃ groups"}, {"frequency_cm-1": 252, "symmetry": "Eu", "allowed_in": "infrared", "gruneisen_parameter": 0.84, "slope_cm-1_per_GPa": 4.7, "kinetic_energy_and_motion": "O 96%; turns BO₃ groups"}, {"frequency_cm-1": 298, "symmetry": "A1g", "allowed_in": "Raman", "gruneisen_parameter": 0.85, "slope_cm-1_per_GPa": 5.6, "kinetic_energy_and_motion": "O 68%, B 20%; shifts BO₃ groups"}, {"frequency_cm-1": 566, "symmetry": "Eg", "allowed_in": "Raman", "gruneisen_parameter": 0.22, "slope_cm-1_per_GPa": 2.8, "kinetic_energy_and_motion": "O 91%; bends BO₃ groups"}, {"frequency_cm-1": 575, "symmetry": "Eu", "allowed_in": "infrared", "gruneisen_parameter": 0.24, "slope_cm-1_per_GPa": 3.1, "kinetic_energy_and_motion": "O 92%; bends BO₃ groups"}, {"frequency_cm-1": 732, "symmetry": "A2u", "allowed_in": "infrared", "gruneisen_parameter": -0.04, "slope_cm-1_per_GPa": -0.7, "kinetic_energy_and_motion": "B 78%, O 22%; bends BO₃ groups"}, {"frequency_cm-1": 768, "symmetry": "A1g", "allowed_in": "Raman", "gruneisen_parameter": 0.01, "slope_cm-1_per_GPa": 0.2, "kinetic_energy_and_motion": "B 77%, O 23%; bends BO₃ groups"}, {"frequency_cm-1": 911, "symmetry": "A2u", "allowed_in": "infrared", "gruneisen_parameter": 0.31, "slope_cm-1_per_GPa": 6.2, "kinetic_energy_and_motion": "O 100%; stretches B–O symmetrically"}, {"frequency_cm-1": 915, "symmetry": "A1g", "allowed_in": "Raman", "gruneisen_parameter": 0.31, "slope_cm-1_per_GPa": 6.2, "kinetic_energy_and_motion": "O 100%; stretches B–O symmetrically"}, {"frequency_cm-1": 1194, "symmetry": "Eg", "allowed_in": "Raman", "gruneisen_parameter": 0.34, "slope_cm-1_per_GPa": 8.8, "kinetic_energy_and_motion": "B 76%, O 24%; stretches B–O antisymmetrically"}, {"frequency_cm-1": 1208, "symmetry": "Eu", "allowed_in": "infrared", "gruneisen_parameter": 0.33, "slope_cm-1_per_GPa": 8.8, "kinetic_energy_and_motion": "B 77%, O 23%; stretches B–O antisymmetrically"}], "bulk_modulus_GPa": 45, "percent_change_of_axes_for_1_percent_of_volume": {"a": 0.21, "c": 0.58}}, "ground_state": {"method": "r²SCAN", "program": "dft", "energy_above_hull_meV_per_atom": 0, "magnetic_order": "none"}, "notes_on_the_results": {"notes": ["A separate calculation of its harmonic spectrum, by frozen waves, found no imaginary mode at its own wavevectors."]}, "run_times": {"this_property": ["r²SCAN relaxation in a fixed cell, 7 runs (14 atoms, 196 k-points): from 8 s (4 steps) to 16 s (5 steps) on 16 vCPUs (AMD EPYC), summing to 85 s.", "r²SCAN DFPT Γ-point phonons with their ground state, 3 runs (14 atoms, 36 k-points): 12 to 25 s each on 16 vCPUs, summing to 58 s.", "Together these used 38 vCPU-minutes."]}}